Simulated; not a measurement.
{"material": "amorphous SiO₂/largely crystalline HfO₂ with an oxide layer of 75% W and 25% Ge", "family": "dipole layers between amorphous silica and largely crystalline hafnia", "design": {"dopant": "W", "codopant": "Ge", "share": 25}, "added_cations_1e14_per_cm2": {"Ge": 1.81, "W": 5.44}, "method": "Learned potentials made this structure. NEP89 quenched the two films, and PET-MAD relaxed them, and then, with every mass set to 25 u, melted the middle of the stack at 5000 K, held it at 3200 K for 4.5 ps, cooled it to 1400 K in 9 ps and then to 100 K, and relaxed it. r²SCAN at 500 eV (PAW, Γ point, dipole correction) then relaxed it for up to 12 steps, towards 0.12 eV/Å. Atoms tagged 0 stayed where the potentials put them, and those tagged 2 moved as one body. The undoped stacks' and crystalline oxides' values were calculated beforehand in the DFT code, with the same PAW files. A threshold shift is the vacuum step of a blank, which is the same stack with a layer of HfO₂, less this stack's.", "check_against_measurements": "This method missed its check: for six elements, differences between mean shifts were 0.32 V off, where 0.25 was allowed and predicting no change gives 0.44. That supports a large change's direction, and not its size. The other quantities are unchecked. No measured shift was compared for Ge. No measured shift was compared for W.", "limits": "There is no silicon channel, gate metal or fixed charge, and the layer was put at the interface by hand. The potentials have no explicit long-range electrostatics. PET-MAD's energies favour large dipoles more than r²SCAN's do, so it probably exaggerates differences between layers. The slab's free faces can set its gap. The melt's height is fixed by an assumed volume for each oxide, which the added thickness mostly repeats.", "note": "This is one small glass. Its step scatters from glass to glass by 0.6 to 1.2 V, depending on the layer, so only the mean of many is a prediction. A state's shares are as the DFT code divides it among the atoms, and another division would give other shares.", "zero_of_the_shifts": "The blank only adds HfO₂ to HfO₂, which should shift nothing, yet its vacuum step lies 0.26 ± 0.05 V from that of the stack with no layer, for an unknown cause. So the zero of these shifts is unsure by about that much, and those from the blank were mostly more negative than the measured ones.", "threshold_shift_of_all_cells_V": {"mean": -0.291, "standard_error": 0.09, "cells": 120, "mean_from_the_stack_with_no_layer": -0.028}, "r2SCAN": {"vacuum_step_hafnia_less_silica_eV": -0.31, "slab_gap_eV": 2.825, "highest_filled_state_shares": {"O": 0.95, "Si": 0.0, "Hf": 0.05, "W": 0.0, "Ge": 0.0}, "lowest_empty_state_shares": {"O": 0.42, "Si": 0.01, "Hf": 0.0, "W": 0.52, "Ge": 0.05}, "threshold_shift_V": -1.365, "largest_force_left_eV_per_angstrom": 0.365, "dopants": {"Ge": {"effective_coordination_number": 3.84, "oxygen_bond_angstrom": 1.749, "share_of_its_oxygens_on_Si": 0.25, "share_of_its_oxygens_on_Hf": 0.38}, "W": {"effective_coordination_number": 4.36, "oxygen_bond_angstrom": 1.821, "share_of_its_oxygens_on_Si": 0.07, "share_of_its_oxygens_on_Hf": 0.59}}, "Si_O_Si_bridges": 46, "oxygens_on_one_Si": 4, "O_O_bonds": 0}, "structure_from_the_learned_potentials": {"cell_angstrom": [10.5, 10.5, 31.0], "elements": "O O O Si O O O Si Si Si O O O O Si O O O O O O O O O O Si Si O O O Si Si O Si O O Si O O O Si Si Si O Si O O Si O O O O O O O O Si O Si O O Si Si O Si O Si Si O Si O O O Hf O O Hf O O Hf O O O Hf O O Hf Hf Hf O O Hf Hf O O O Hf Hf O O O O O O O Hf O Hf Hf Hf O O O O O O O Hf O O Hf O O Hf O Hf O O O Hf Hf O Hf O O O O O O O O Hf Hf O O O O O O W O W O O W O O O O Ge O O Ge O O O W O O W O W O O", "tags": "100111011010110110000010100110101110001000001010011100100010110000110111221221111112122221112211212222122111121212221111221121111111212112222121111111111111111111111111111111", "positions_angstrom": [[8.062, 9.999, 12.192], [8.244, 7.063, 5.405], [1.873, 1.411, 7.224], [2.088, 3.796, 11.473], [2.528, 5.082, 12.427], [2.494, 6.21, 10.33], [1.326, 9.439, 7.493], [6.621, 6.039, 10.996], [10.244, 3.04, 9.716], [7.905, 9.722, 8.701], [7.21, 2.046, 12.357], [9.821, 8.393, 6.683], [7.133, 7.49, 11.56], [1.34, 2.78, 12.522], [4.308, 3.884, 6.614], [9.633, 2.287, 10.991], [5.894, 3.098, 10.286], [9.495, 9.501, 9.03], [7.973, 9.884, 5.49], [5.726, 4.216, 5.89], [7.394, 2.097, 5.758], [3.8, 10.243, 7.719], [5.874, 5.119, 19.165], [7.485, 3.846, 7.807], [7.276, 5.836, 9.528], [7.238, 3.66, 6.194], [0.405, 1.994, 6.974], [1.205, 3.6, 10.115], [7.047, 4.758, 11.941], [1.698, 5.361, 7.96], [4.078, 9.091, 12.799], [2.68, 9.256, 8.341], [3.548, 3.606, 10.837], [1.808, 9.814, 11.366], [9.614, 1.343, 13.315], [7.784, 0.582, 7.82], [1.443, 4.853, 6.43], [3.001, 4.612, 5.919], [7.498, 0.491, 14.536], [8.394, 4.509, 5.415], [8.338, 4.94, 8.665], [3.43, 1.327, 7.614], [1.965, 6.646, 8.899], [0.536, 7.417, 8.956], [6.914, 9.102, 11.484], [4.382, 4.26, 8.217], [9.367, 4.366, 9.693], [0.031, 8.687, 8.086], [7.431, 8.528, 7.662], [2.38, 9.59, 9.899], [0.763, 0.496, 11.379], [5.521, 9.459, 12.215], [0.649, 3.451, 6.337], [0.347, 5.81, 5.626], [6.917, 9.638, 9.956], [4.195, 2.248, 6.526], [9.213, 5.822, 5.942], [9.158, 5.789, 7.568], [6.334, 3.29, 11.846], [9.852, 1.128, 6.094], [2.984, 10.225, 12.392], [0.132, 1.751, 12.141], [8.248, 0.815, 6.266], [3.086, 7.684, 8.281], [8.273, 8.459, 6.247], [10.147, 2.132, 8.369], [3.509, 6.241, 11.645], [4.443, 3.288, 9.55], [3.798, 1.894, 9.086], [8.06, 0.88, 13.067], [0.888, 8.542, 11.94], [4.989, 5.988, 10.962], [9.216, 1.046, 23.319], [5.293, 9.883, 24.02], [7.336, 1.809, 19.341], [4.019, 2.74, 25.217], [5.492, 6.203, 23.707], [4.214, 8.634, 19.573], [9.598, 7.86, 22.918], [3.49, 0.914, 21.33], [4.959, 2.461, 21.507], [8.878, 5.944, 20.121], [1.499, 10.135, 15.633], [2.912, 7.766, 24.964], [6.74, 6.642, 17.236], [1.124, 4.416, 23.524], [5.386, 2.67, 23.677], [7.846, 1.003, 24.855], [0.455, 6.412, 23.507], [2.291, 9.718, 21.387], [3.352, 8.466, 16.985], [6.059, 9.59, 20.008], [2.672, 4.419, 24.827], [3.473, 9.721, 25.412], [9.154, 3.961, 22.948], [7.252, 6.82, 22.662], [0.054, 2.614, 23.784], [0.859, 9.402, 19.886], [6.092, 8.152, 24.509], [6.941, 5.991, 25.204], [3.879, 4.323, 23.182], [6.407, 4.389, 23.3], [7.49, 4.019, 17.076], [8.806, 9.524, 24.817], [1.218, 8.361, 24.054], [0.354, 6.251, 19.244], [10.278, 0.474, 18.92], [8.204, 7.929, 18.081], [9.231, 3.99, 20.848], [8.067, 7.625, 24.379], [9.398, 6.18, 17.415], [9.215, 2.673, 25.337], [2.122, 2.372, 21.709], [1.541, 2.749, 25.389], [1.643, 6.175, 25.268], [1.196, 0.757, 23.849], [10.044, 9.998, 21.259], [6.853, 6.078, 20.824], [2.16, 10.325, 18.624], [4.928, 6.361, 21.482], [10.304, 9.853, 23.256], [3.946, 7.793, 23.306], [5.788, 9.724, 17.894], [0.924, 0.816, 17.198], [6.23, 0.06, 25.595], [2.888, 4.042, 17.666], [4.969, 9.644, 21.792], [4.563, 0.814, 19.54], [3.381, 4.022, 19.702], [5.666, 3.018, 19.708], [2.542, 4.337, 21.489], [4.12, 5.722, 17.046], [7.978, 4.317, 24.702], [9.548, 2.044, 20.929], [6.51, 0.942, 23.29], [2.155, 6.34, 22.205], [0.642, 4.818, 20.762], [6.74, 2.756, 25.185], [9.371, 6.049, 24.715], [3.896, 0.944, 23.341], [4.097, 6.031, 25.226], [3.426, 7.852, 21.296], [2.772, 1.14, 24.988], [8.036, 9.806, 18.888], [7.526, 10.444, 21.223], [7.208, 3.998, 20.789], [10.015, 3.764, 15.782], [3.432, 7.803, 12.07], [6.883, 7.755, 19.727], [9.239, 4.368, 17.18], [9.862, 6.538, 13.317], [4.467, 4.473, 14.228], [1.652, 7.604, 14.66], [4.429, 6.091, 13.544], [5.778, 5.142, 17.305], [9.622, 0.85, 16.336], [9.733, 3.628, 18.737], [1.71, 2.535, 17.348], [9.691, 9.205, 14.282], [8.69, 10.182, 15.534], [1.428, 5.342, 17.913], [3.149, 4.004, 15.295], [2.676, 8.902, 15.441], [5.063, 3.288, 12.927], [1.742, 7.522, 19.998], [8.138, 8.788, 16.33], [4.013, 9.962, 17.927], [10.109, 8.15, 18.81], [5.84, 4.584, 15.341], [0.238, 7.965, 13.562], [4.079, 9.011, 14.407], [8.645, 0.703, 20.024], [4.967, 3.337, 17.743], [3.781, 0.671, 16.721]]}, "structure_after_r2SCAN": {"cell_angstrom": [10.5, 10.5, 31.0], "elements": "O O O Si O O O Si Si Si O O O O Si O O O O O O O O O O Si Si O O O Si Si O Si O O Si O O O Si Si Si O Si O O Si O O O O O O O O Si O Si O O Si Si O Si O Si Si O Si O O O Hf O O Hf O O Hf O O O Hf O O Hf Hf Hf O O Hf Hf O O O Hf Hf O O O O O O O Hf O Hf Hf Hf O O O O O O O Hf O O Hf O O Hf O Hf O O O Hf Hf O Hf O O O O O O O O Hf Hf O O O O O O W O W O O W O O O O Ge O O Ge O O O W O O W O W O O", "tags": "100111011010110110000010100110101110001000001010011100100010110000110111221221111112122221112211212222122111121212221111221121111111212112222121111111111111111111111111111111", "positions_angstrom": [[8.128, 9.922, 12.362], [8.244, 7.063, 5.405], [1.873, 1.411, 7.224], [2.129, 3.795, 11.5], [2.535, 5.115, 12.408], [2.564, 6.257, 10.3], [1.326, 9.439, 7.493], [6.696, 5.968, 11.059], [10.278, 3.031, 9.73], [7.905, 9.722, 8.701], [7.26, 1.937, 12.51], [9.821, 8.393, 6.683], [7.218, 7.426, 11.596], [1.416, 2.735, 12.509], [4.308, 3.884, 6.614], [9.73, 2.195, 10.974], [5.908, 3.006, 10.373], [9.495, 9.501, 9.03], [7.973, 9.884, 5.49], [5.726, 4.216, 5.89], [7.394, 2.097, 5.758], [3.8, 10.243, 7.719], [6.801, 4.9, 19.345], [7.485, 3.846, 7.807], [7.28, 5.815, 9.548], [7.238, 3.66, 6.194], [0.405, 1.994, 6.974], [1.215, 3.653, 10.145], [7.161, 4.662, 11.946], [1.698, 5.361, 7.96], [4.216, 8.988, 12.88], [2.68, 9.256, 8.341], [3.577, 3.627, 10.833], [1.875, 9.705, 11.423], [9.699, 1.392, 13.363], [7.784, 0.582, 7.82], [1.443, 4.853, 6.43], [3.001, 4.612, 5.919], [7.875, 0.384, 14.792], [8.394, 4.509, 5.415], [8.338, 4.94, 8.665], [3.43, 1.327, 7.614], [1.965, 6.646, 8.899], [0.536, 7.417, 8.956], [7.026, 9.049, 11.552], [4.382, 4.26, 8.217], [9.348, 4.319, 9.69], [0.031, 8.687, 8.086], [7.431, 8.528, 7.662], [2.394, 9.558, 9.916], [0.823, 0.376, 11.517], [5.592, 9.398, 12.182], [0.649, 3.451, 6.337], [0.347, 5.81, 5.626], [7.031, 9.621, 10.029], [4.195, 2.248, 6.526], [9.213, 5.822, 5.942], [9.158, 5.789, 7.568], [6.405, 3.2, 11.943], [9.852, 1.128, 6.094], [3.08, 10.06, 12.428], [0.206, 1.699, 12.164], [8.248, 0.815, 6.266], [3.086, 7.684, 8.281], [8.273, 8.459, 6.247], [10.147, 2.132, 8.369], [3.527, 6.17, 11.595], [4.488, 3.265, 9.572], [3.798, 1.894, 9.086], [8.178, 0.806, 13.249], [1.054, 8.371, 11.987], [5.058, 5.887, 11.092], [10.003, 0.706, 23.628], [6.08, 9.542, 24.328], [7.956, 1.482, 19.76], [4.806, 2.4, 25.526], [6.279, 5.863, 24.016], [4.93, 8.183, 19.838], [10.392, 7.53, 23.234], [4.262, 0.58, 21.641], [5.744, 2.091, 21.771], [9.7, 5.652, 20.556], [2.031, 10.059, 15.981], [3.699, 7.425, 25.272], [7.516, 6.404, 17.353], [1.911, 4.076, 23.833], [6.173, 2.329, 23.986], [8.633, 0.663, 25.164], [1.242, 6.072, 23.816], [3.027, 9.425, 21.637], [3.932, 8.206, 17.085], [6.703, 9.22, 20.23], [3.459, 4.078, 25.135], [4.26, 9.38, 25.721], [9.943, 3.617, 23.259], [8.039, 6.501, 22.968], [0.841, 2.274, 24.092], [1.576, 9.108, 20.155], [6.878, 7.811, 24.817], [7.728, 5.65, 25.513], [4.665, 3.983, 23.49], [7.194, 4.048, 23.609], [8.256, 3.776, 17.079], [9.593, 9.184, 25.126], [2.005, 8.02, 24.363], [1.064, 5.97, 19.59], [10.93, 0.195, 19.252], [8.922, 7.75, 18.236], [9.986, 3.676, 21.178], [8.854, 7.284, 24.687], [10.125, 5.9, 17.746], [10.002, 2.332, 25.645], [2.892, 2.037, 22.029], [2.328, 2.408, 25.698], [2.43, 5.834, 25.577], [1.983, 0.417, 24.157], [10.771, 9.681, 21.557], [7.658, 5.854, 21.098], [2.775, 9.95, 18.741], [5.727, 6.055, 21.764], [11.09, 9.513, 23.564], [4.733, 7.453, 23.614], [6.424, 9.208, 18.09], [1.451, 0.666, 17.565], [7.017, -0.28, 25.903], [3.664, 3.76, 18.036], [5.675, 9.304, 22.051], [5.171, 0.326, 19.764], [4.277, 3.728, 20.061], [6.428, 2.863, 20.042], [3.308, 3.998, 21.817], [4.897, 5.447, 17.341], [8.765, 3.976, 25.011], [10.193, 1.716, 21.239], [7.296, 0.601, 23.599], [2.94, 5.987, 22.515], [1.424, 4.427, 21.041], [7.527, 2.415, 25.494], [10.158, 5.709, 25.023], [4.683, 0.603, 23.65], [4.884, 5.691, 25.535], [4.17, 7.533, 21.596], [3.558, 0.799, 25.296], [8.678, 9.598, 19.085], [8.234, 9.962, 21.515], [7.949, 3.772, 21.116], [10.994, 3.557, 16.159], [3.618, 7.6, 12.312], [7.691, 7.46, 19.918], [9.982, 4.104, 17.43], [9.985, 6.68, 13.73], [4.905, 4.27, 14.626], [1.947, 7.603, 14.849], [4.475, 5.881, 14.196], [6.575, 4.889, 17.502], [10.141, 0.848, 16.6], [10.335, 3.346, 19.019], [2.512, 2.208, 17.932], [10.241, 9.442, 14.353], [9.212, 10.207, 15.743], [2.216, 5.046, 18.321], [3.745, 3.59, 15.771], [3.11, 8.769, 15.67], [5.178, 3.291, 13.037], [2.401, 7.231, 20.373], [8.983, 8.686, 16.499], [4.681, 9.648, 18.126], [10.788, 7.874, 19.095], [6.46, 4.394, 15.48], [0.551, 7.99, 13.743], [4.353, 9.005, 14.472], [9.29, 0.353, 20.376], [5.789, 3.092, 18.029], [4.626, 0.368, 16.929]]}, "run_times": ["melt and quench of 2 cells with the learned potential PET-MAD, 64 runs (174 atoms): 2,269 to 6,109 s each on 4 vCPUs (AMD EPYC, Intel Xeon).", "r²SCAN relaxation, 127 runs (174 atoms): 127 to 1,361 s each on 16 vCPUs (AMD EPYC, Intel Xeon).", "HSE06 single point, 4 runs (174 atoms): 421 to 807 s each on 16 vCPUs (AMD EPYC, Intel Xeon)."]}